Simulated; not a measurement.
{"formula": "Bi3W2SbO12", "space_group": "P1", "property": "infrared spectrum", "method": {"name": "r²SCAN, from the harmonic vibrations at Γ and the Born charges", "program": "dft", "known_error": "In our tests of r²SCAN on 200 measured infrared and Raman lines of 41 crystals, half of the frequencies were within 1.6% and nine in ten within 7%, soft ones worst, but no intensity was compared with a measurement."}, "notes": ["By symmetry, the optical modes are 51A, seen in both Raman and infrared spectra.", "Only a few kinds of bond are examined in naming a mode's motion, so it may also stretch others.", "The lines are at their harmonic, transverse frequencies. Stability away from Γ wasn't calculated. Intensities are areas, averaged over directions and for a mole of the formula as it's written. A relative one has the largest as 100. Only the main shares of the kinetic energy are given.", "r²SCAN can greatly overstate the polar distortion of a salt of Pb or Bi, and the frequencies and the static permittivity may then be well off.", "The values leave out spin–orbit coupling."], "structure": {"cell": {"a": 5.466, "b": 5.514, "c": 8.752, "alpha": 108.64, "beta": 89.99, "gamma": 90.58}, "sites": [["Bi", "1a", 0, 0, 0], ["Bi", "1a", 0.0536, 0.3608, 0.6887], ["Bi", "1a", 0.5027, 0.8547, 0.6869], ["W", "1a", 0.0215, 0.7261, 0.3414], ["W", "1a", 0.5266, 0.2282, 0.34], ["Sb", "1a", 0.5604, 0.4882, 0.9894], ["O", "1a", 0.1015, 0.9047, 0.556], ["O", "1a", 0.2456, 0.7313, 0.8326], ["O", "1a", 0.2402, 0.4771, 0.3058], ["O", "1a", 0.2977, 0.9818, 0.3031], ["O", "1a", 0.3091, 0.2354, 0.839], ["O", "1a", 0.4478, 0.402, 0.5556], ["O", "1a", 0.5907, 0.2005, 0.1239], ["O", "1a", 0.7489, 0.7153, 0.8455], ["O", "1a", 0.789, 0.0612, 0.3757], ["O", "1a", 0.753, 0.5637, 0.3808], ["O", "1a", 0.7968, 0.2287, 0.8515], ["O", "1a", 0.9534, 0.6885, 0.1253]], "relaxed_in": "r²SCAN", "starting_structure": "a calculated one from the Materials Project"}, "values": {"infrared_active_lines": 51, "strongest_line_cm-1": 698, "its_intensity_km_per_mol": 3168, "total_intensity_km_per_mol": 25820, "highest_polar_longitudinal_frequency_cm-1": 992, "lines": [{"frequency_cm-1": 42, "symmetry": "A", "relative_intensity": 12, "raman_active": true, "kinetic_energy": "O 33%, Bi 30%, Sb 28%"}, {"frequency_cm-1": 57, "symmetry": "A", "relative_intensity": 9, "raman_active": true, "kinetic_energy": "Bi 39%, W 34%, O 20%"}, {"frequency_cm-1": 62, "symmetry": "A", "relative_intensity": 9, "raman_active": true, "kinetic_energy": "O 47%, Bi 27%, W 18%"}, {"frequency_cm-1": 66, "symmetry": "A", "relative_intensity": 5, "raman_active": true, "kinetic_energy": "Bi 53%, O 25%, W 20%"}, {"frequency_cm-1": 75, "symmetry": "A", "relative_intensity": 1, "raman_active": true, "kinetic_energy": "Bi 76%"}, {"frequency_cm-1": 85, "symmetry": "A", "relative_intensity": 0, "raman_active": true, "kinetic_energy": "Bi 64%, Sb 22%"}, {"frequency_cm-1": 90, "symmetry": "A", "relative_intensity": 3, "raman_active": true, "kinetic_energy": "Bi 83%"}, {"frequency_cm-1": 92, "symmetry": "A", "relative_intensity": 9, "raman_active": true, "kinetic_energy": "Bi 46%, W 22%, O 18%"}, {"frequency_cm-1": 99, "symmetry": "A", "relative_intensity": 0, "raman_active": true, "kinetic_energy": "Bi 69%"}, {"frequency_cm-1": 118, "symmetry": "A", "relative_intensity": 0, "raman_active": true, "kinetic_energy": "Bi 61%, Sb 29%"}, {"frequency_cm-1": 131, "symmetry": "A", "relative_intensity": 1, "raman_active": true, "kinetic_energy": "O 75%"}, {"frequency_cm-1": 135, "symmetry": "A", "relative_intensity": 3, "raman_active": true, "kinetic_energy": "O 59%, Bi 30%"}, {"frequency_cm-1": 148, "symmetry": "A", "relative_intensity": 2, "raman_active": true, "kinetic_energy": "O 82%"}, {"frequency_cm-1": 158, "symmetry": "A", "relative_intensity": 1, "raman_active": true, "kinetic_energy": "Bi 48%, Sb 27%"}, {"frequency_cm-1": 165, "symmetry": "A", "relative_intensity": 3, "raman_active": true, "kinetic_energy": "Sb 35%, Bi 23%, O 23%"}, {"frequency_cm-1": 181, "symmetry": "A", "relative_intensity": 2, "raman_active": true, "kinetic_energy": "W 51%, O 24%, Bi 16%"}, {"frequency_cm-1": 183, "symmetry": "A", "relative_intensity": 3, "raman_active": true, "kinetic_energy": "W 65%, O 24%"}, {"frequency_cm-1": 200, "symmetry": "A", "relative_intensity": 3, "raman_active": true, "kinetic_energy": "W 68%, O 27%"}, {"frequency_cm-1": 221, "symmetry": "A", "relative_intensity": 26, "raman_active": true, "kinetic_energy": "O 70%"}, {"frequency_cm-1": 224, "symmetry": "A", "relative_intensity": 20, "raman_active": true, "kinetic_energy": "O 68%, Bi 17%"}, {"frequency_cm-1": 242, "symmetry": "A", "relative_intensity": 22, "raman_active": true, "kinetic_energy": "O 90%"}, {"frequency_cm-1": 251, "symmetry": "A", "relative_intensity": 25, "raman_active": true, "kinetic_energy": "O 87%"}, {"frequency_cm-1": 275, "symmetry": "A", "relative_intensity": 75, "raman_active": true, "kinetic_energy": "O 90%"}, {"frequency_cm-1": 286, "symmetry": "A", "relative_intensity": 21, "raman_active": true, "kinetic_energy": "O 90%"}, {"frequency_cm-1": 292, "symmetry": "A", "relative_intensity": 34, "raman_active": true, "kinetic_energy": "O 86%"}, {"frequency_cm-1": 297, "symmetry": "A", "relative_intensity": 11, "raman_active": true, "kinetic_energy": "O 94%"}, {"frequency_cm-1": 302, "symmetry": "A", "relative_intensity": 29, "raman_active": true, "kinetic_energy": "O 88%"}, {"frequency_cm-1": 308, "symmetry": "A", "relative_intensity": 28, "raman_active": true, "kinetic_energy": "O 93%"}, {"frequency_cm-1": 313, "symmetry": "A", "relative_intensity": 27, "raman_active": true, "kinetic_energy": "O 89%"}, {"frequency_cm-1": 322, "symmetry": "A", "relative_intensity": 4, "raman_active": true, "kinetic_energy": "O 97%"}, {"frequency_cm-1": 349, "symmetry": "A", "relative_intensity": 2, "raman_active": true, "kinetic_energy": "O 95%"}, {"frequency_cm-1": 358, "symmetry": "A", "relative_intensity": 2, "raman_active": true, "kinetic_energy": "O 95%"}, {"frequency_cm-1": 359, "symmetry": "A", "relative_intensity": 60, "raman_active": true, "kinetic_energy": "O 82%, W 15%"}, {"frequency_cm-1": 405, "symmetry": "A", "relative_intensity": 0, "raman_active": true, "kinetic_energy": "O 98%"}, {"frequency_cm-1": 413, "symmetry": "A", "relative_intensity": 3, "raman_active": true, "kinetic_energy": "O 96%"}, {"frequency_cm-1": 417, "symmetry": "A", "relative_intensity": 1, "raman_active": true, "kinetic_energy": "O 99%"}, {"frequency_cm-1": 421, "symmetry": "A", "relative_intensity": 2, "raman_active": true, "kinetic_energy": "O 98%"}, {"frequency_cm-1": 427, "symmetry": "A", "relative_intensity": 1, "raman_active": true, "kinetic_energy": "O 99%"}, {"frequency_cm-1": 443, "symmetry": "A", "relative_intensity": 10, "raman_active": true, "kinetic_energy": "O 99%"}, {"frequency_cm-1": 466, "symmetry": "A", "relative_intensity": 17, "raman_active": true, "kinetic_energy": "O 98%"}, {"frequency_cm-1": 507, "symmetry": "A", "relative_intensity": 44, "raman_active": true, "kinetic_energy": "O 97%"}, {"frequency_cm-1": 538, "symmetry": "A", "relative_intensity": 40, "raman_active": true, "kinetic_energy": "O 97%"}, {"frequency_cm-1": 576, "symmetry": "A", "relative_intensity": 2, "raman_active": true, "kinetic_energy": "O 96%"}, {"frequency_cm-1": 593, "symmetry": "A", "relative_intensity": 9, "raman_active": true, "kinetic_energy": "O 91%", "motion": "stretches W–O"}, {"frequency_cm-1": 681, "symmetry": "A", "relative_intensity": 7, "raman_active": true, "kinetic_energy": "O 95%", "motion": "stretches W–O"}, {"frequency_cm-1": 688, "symmetry": "A", "relative_intensity": 32, "raman_active": true, "kinetic_energy": "O 91%", "motion": "stretches W–O"}, {"frequency_cm-1": 698, "symmetry": "A", "relative_intensity": 100, "raman_active": true, "kinetic_energy": "O 96%", "motion": "stretches W–O"}, {"frequency_cm-1": 731, "symmetry": "A", "relative_intensity": 78, "raman_active": true, "kinetic_energy": "O 96%", "motion": "stretches W–O"}, {"frequency_cm-1": 796, "symmetry": "A", "relative_intensity": 5, "raman_active": true, "kinetic_energy": "O 99%", "motion": "stretches W–O"}, {"frequency_cm-1": 826, "symmetry": "A", "relative_intensity": 10, "raman_active": true, "kinetic_energy": "O 92%", "motion": "stretches W–O"}, {"frequency_cm-1": 991, "symmetry": "A", "relative_intensity": 0, "raman_active": true, "kinetic_energy": "O 98%", "motion": "stretches W–O"}]}, "ground_state": {"method": "r²SCAN", "program": "dft", "energy_above_hull_meV_per_atom": 8, "magnetic_order": "none"}, "notes_on_the_results": {"notes": ["The Born charges, as means over directions and each element's atoms, are 4.65 for Bi, 7.54 for W, 4.49 for Sb and −2.79 for O. A line's dipole needn't follow from the mean Born charges, since their principal values run from 3.41 to 5.07 for Sb and from −5.56 to −1.07 for O.", "The remaining notes are on the crystal's structure and ground state.", "Without spin–orbit coupling, a wide gap in r²SCAN of an oxide of Bi is typically within about 10% of the measured edge of absorption."]}, "run_times": {"this_property": ["r²SCAN DFPT Γ-point phonons, permittivity and Born charges with their ground state (18 atoms, 72 k-points, further k-points of its own for the field's response): 78 s on 16 vCPUs (AMD EPYC).", "r²SCAN DFPT Γ-point phonons with their ground state (18 atoms, 240 k-points): 8.2 min on 16 vCPUs (AMD EPYC).", "Together these used 2.5 vCPU-hours."]}}